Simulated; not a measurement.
{"formula": "Ce2Fe17C3", "space_group": "R-3m", "property": "magnetic ground state among collinear orders", "method": {"name": "r²SCAN", "program": "dft", "known_error": "On compounds of Ce, Yb and the actinides in our tests, it told rightly whether a magnet has a net moment or is an antiferromagnet in 29 of 41, and gave moments to 30 of 43 that have no magnetic order. Its competing phases and elements may have used any of our builds. Put on one zero, their energies agreed within 0.13 meV per atom in nine of ten, but about one magnetic run in fifty ended in another state."}, "notes": ["The moments are spins alone, and a site's is that within a sphere whose radius is about 0.4 of its atom's shortest bond.", "A label such as Fe1 counts that element's sites, in the structure's order.", "Moments that are too large can reverse the polarisation's sign, as they do in iron.", "r²SCAN leaves the 4f electron of trivalent Ce at the Fermi level, which can make an insulator a metal. A partly filled 4f shell has several states in r²SCAN, and a calculation can end in one that is up to 0.1 eV per atom above the lowest. r²SCAN puts the magnetic metals Cr, Fe and Co too low in energy beside many of their compounds, so one that has been made can seem unstable, most of all where that element is among its competing phases.", "In our tests r²SCAN made most magnetic metals' net moments too large, a few by over half. A weak moment can be several times too large, and even a large one may not be real.", "The moment on Ce is the spin alone, without the orbital moment, which opposes the spin and is usually larger."], "caution": "Some of these results are doubtful; see the notes after them.", "values": {"magnetic_order": "ferrimagnetic", "kind_of_order_is_decided_in_this_method": true, "net_moment_μB_per_formula_unit": 41.35, "magnetisation_T": 1.72, "site_moments_μB": {"Ce": -0.57, "Fe1": 3.01, "Fe2": 2.87, "Fe3": 2.41, "Fe4": 2.57, "C": -0.12}, "spin_polarisation_at_fermi_level_percent": -4, "list_of_orders": [{"order": "the ground state's order (spins opposed in none of the Fe1–Fe1 pairs at 2.41 Å, none of the Fe2–Fe3 pairs at 2.47 Å, none of the Fe2–Fe4 pairs at 2.50 Å, none of the Fe4–Fe4 pairs at 2.62 Å, none of the Fe1–Fe4 pairs at 2.68 Å and all of the Ce–Fe1 pairs at 3.12 Å)", "energy_meV_per_magnetic_atom": 0}, {"order": "spins opposed in none of the Fe1–Fe1 pairs at 2.41 Å, none of the Fe2–Fe3 pairs at 2.47 Å, 1/3 of the Fe2–Fe4 pairs at 2.50 Å, 1/3 of the Fe4–Fe4 pairs at 2.62 Å, 1/3 of the Fe1–Fe4 pairs at 2.68 Å and all of the Ce–Fe1 pairs at 3.12 Å (0.4 μB on Ce)", "energy_meV_per_magnetic_atom": 79}, {"order": "spins opposed in all of the Fe1–Fe1 pairs at 2.41 Å, none of the Fe2–Fe3 pairs at 2.47 Å, none of the Fe2–Fe4 pairs at 2.50 Å, none of the Fe4–Fe4 pairs at 2.62 Å, half of the Fe1–Fe4 pairs at 2.68 Å and all of the Ce–Fe1 pairs at 3.12 Å (0.5 μB on only half of the Ce)", "energy_meV_per_magnetic_atom": 81}]}, "structure": {"cell": {"a": 8.771, "c": 12.588}, "sites": [["Ce", "6c", 0, 0, 0.3438], ["Fe", "6c", 0, 0, 0.0957], ["Fe", "9d", 0.5, 0, 0.5], ["Fe", "18f", 0.2823, 0, 0], ["Fe", "18h", 0.162, 0.838, 0.1793], ["C", "9e", 0.5, 0, 0]], "relaxed_in": "r²SCAN", "starting_structure": "a calculated one from the Materials Project"}, "ground_state": {"method": "r²SCAN", "program": "dft", "energy_above_hull_meV_per_atom": 60}, "notes_on_the_results": {"notes": ["By their coarse meshes of k-points, the list's energies can be several meV off.", "The polarisation is averaged over about 0.1 eV, and is negative since it favours the minority spin.", "Spins are parallel out to 2.75 Å, and opposed in all of the Ce–Fe1 pairs at 3.12 Å and in all of the Ce–Fe4 pairs at 3.17 Å.", "This is the lowest state found from 85 collinear starts. The list's distances and energies, per Ce or Fe atom, are from rougher runs with fewer k-points, on the structure relaxed from parallel spins. Some spins of a parallel start turned over by themselves, so there is no relaxed parallel state to compare with. The list leaves out further states, from +99 up."]}}